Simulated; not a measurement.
{"formula": "SrPt2Ge2", "space_group": "P4/nmm", "property": "phonon spectrum", "method": {"name": "harmonic phonons by finite displacements in r²SCAN", "program": "Our DFT code for the forces and phonopy 4.13 for the interpolation, with our own scripts for the force constants and sums", "known_error": "In our tests of r²SCAN, 11 of 136 crystals with a measured structure had an imaginary mode, and in 7 crystals whose lowest mode was at 20i to 73i cm⁻¹, VASP's lay within 9 cm⁻¹ of it."}, "notes": ["The force constants are from frozen waves at 7 distinct wavevectors, on a superlattice that is at least 12 Å across.", "The electrons are smeared by 0.15 eV, which weakens any anomaly that comes from the Fermi surface.", "The zone's boundary is listed only where a wave doubles the cell.", "In a metal an imaginary mode can depend on the functional: in our test on a compound without moments, one of about 70i cm⁻¹ in r²SCAN was a real 75 in PBEsol.", "The k-points can move a metal's low modes far: in our tests a denser mesh raised one by half in one metal, and made a large imaginary one real in another.", "The dispersion's lines are in the reciprocal axes of the conventional cell, and run from Γ up to the wave that doubles the primitive cell. A point with * is interpolated, which is least sure for the lowest branches, and can make a real mode imaginary. A mode with * that lies below the lowest calculated one may be the interpolation's own error.", "A negative frequency is an imaginary one.", "Wavevectors q are in the reciprocal axes of the conventional cell.", "The values leave out spin–orbit coupling."], "caution": "Some of these results are doubtful; see the notes after them.", "values": {"has_imaginary_modes": true, "most_imaginary_frequency_cm-1": -37, "most_imaginary_at": "q = (1/4, 1/4, 1/4)", "highest_frequency_cm-1": 217, "optical_frequencies_at_gamma_cm-1": [-8, -8, 54, 54, 70, 86, 86, 99, 104, 106, 106, 116, 116, 126, 128, 154, 181, 181, 184, 184, 186, 190, 190, 196, 204, 209, 209], "frequencies_at_zone_boundary_cm-1": {"X": [-32, -32, 47, 47, 61, 61, 66, 66, 76, 76, 109, 109, 114, 114, 114, 114, 123, 123, 167, 167, 181, 181, 181, 181, 196, 196, 200, 200, 201, 201], "R": [-32, -32, 45, 45, 61, 61, 70, 70, 79, 79, 108, 108, 113, 113, 114, 114, 122, 122, 167, 167, 178, 178, 181, 181, 196, 196, 200, 200, 201, 201], "Z": [-17, -17, 35, 35, 39, 39, 59, 62, 69, 87, 87, 108, 108, 114, 114, 115, 122, 135, 156, 180, 180, 184, 184, 186, 190, 190, 200, 201, 208, 208], "M": [54, 54, 65, 65, 69, 69, 73, 73, 94, 94, 105, 105, 109, 109, 123, 123, 124, 124, 151, 151, 173, 173, 186, 186, 189, 189, 197, 197, 217, 217], "A": [59, 59, 65, 65, 67, 67, 76, 76, 88, 88, 106, 106, 106, 106, 125, 125, 126, 126, 152, 152, 176, 176, 179, 179, 192, 192, 196, 196, 215, 215]}, "dispersion_cm-1": {"(ζ, 0, 0)": {"ζ = 0": [-8, -8, 0, 0, 0, 53, 53, 70, 86, 86, 99, 104, 106, 106, 116, 116, 126, 128, 154, 181, 181, 183, 183, 186, 190, 190, 196, 204, 209, 209], "ζ = 1/4*": [-26, -15, 22, 40, 46, 50, 64, 76, 79, 81, 103, 104, 108, 115, 116, 116, 122, 122, 162, 170, 181, 183, 186, 187, 189, 190, 196, 204, 206, 208], "ζ = 11/24*": [-33, -31, 45, 48, 58, 62, 64, 69, 76, 76, 108, 110, 113, 114, 115, 115, 122, 123, 165, 169, 178, 181, 182, 183, 194, 198, 199, 199, 201, 203], "ζ = 1/2": [-32, -32, 47, 47, 61, 61, 66, 66, 76, 76, 109, 109, 114, 114, 114, 114, 123, 123, 167, 167, 181, 181, 181, 181, 196, 196, 200, 200, 201, 201]}, "(ζ, ζ, 0)": {"ζ = 0": [-8, -8, 0, 0, 0, 53, 53, 70, 86, 86, 99, 104, 106, 106, 116, 116, 126, 128, 154, 181, 181, 183, 183, 186, 190, 190, 196, 204, 209, 209], "ζ = 5/24*": [-40, -14, 37, 46, 53, 63, 67, 78, 80, 91, 91, 108, 110, 110, 117, 117, 123, 127, 156, 173, 176, 180, 182, 189, 190, 196, 197, 199, 204, 213], "ζ = 1/4*": [-37, -12, 43, 52, 60, 65, 72, 78, 79, 89, 93, 108, 111, 112, 118, 118, 122, 126, 156, 173, 175, 177, 182, 187, 190, 193, 197, 202, 205, 214], "ζ = 1/2": [54, 54, 65, 65, 69, 69, 73, 73, 94, 94, 105, 105, 109, 109, 123, 123, 124, 124, 151, 151, 173, 173, 186, 186, 189, 189, 197, 197, 217, 217]}, "(0, 0, ζ)": {"ζ = 0": [-8, -8, 0, 0, 0, 53, 53, 70, 86, 86, 99, 104, 106, 106, 116, 116, 126, 128, 154, 181, 181, 183, 183, 186, 190, 190, 196, 204, 209, 209], "ζ = 1/4*": [-15, -15, 21, 21, 32, 49, 49, 69, 84, 87, 87, 107, 107, 111, 116, 116, 123, 132, 155, 181, 181, 183, 183, 187, 190, 190, 197, 203, 209, 209], "ζ = 1/2": [-17, -17, 35, 35, 39, 39, 59, 62, 69, 87, 87, 108, 108, 114, 114, 115, 122, 135, 156, 180, 180, 184, 184, 186, 190, 190, 200, 201, 208, 208]}}, "density_of_states": {"bin_width_cm-1": 20, "percent_of_modes": [1, 3, 8, 13, 5, 18, 7, 2, 10, 19, 9], "percent_imaginary": 4.2}, "mean_frequency_cm-1": null, "zero_point_energy_meV_per_atom": null, "vibrational_entropy_J_per_K_mol_atoms": null, "isochoric_heat_capacity_J_per_K_mol_atoms": null}, "structure": {"origin_choice": 2, "cell": {"a": 4.426, "c": 10.052}, "sites": [["Sr", "2c", 0.25, 0.25, 0.2533], ["Pt", "2a", 0.75, 0.25, 0], ["Pt", "2c", 0.25, 0.25, 0.6226], ["Ge", "2b", 0.75, 0.25, 0.5], ["Ge", "2c", 0.25, 0.25, 0.8751]], "relaxed_in": "r²SCAN", "starting_structure": "a calculated one from the Materials Cloud three-dimensional crystals database, as copied in the data set Massive Atomic Diversity"}, "ground_state": {"method": "r²SCAN", "program": "our DFT code", "energy_above_hull_meV_per_atom": 9, "magnetic_order": "none"}, "notes_on_the_results": {"notes": ["The imaginary modes weren't calculated again with more k-points, although too few can make one where the bands are steep.", "There are imaginary modes at 5 of the 7 wavevectors that were calculated. The lowest calculated mode is 37i cm⁻¹ at q = (1/4, 1/4, 1/4). It has 89% of its kinetic energy on Pt and 11% on Ge, and moves the atoms mostly perpendicular to c. Pt moves furthest. So the crystal, as calculated, would distort at 0 K, unless zero-point motion prevents it. Heat can make such a structure stable, which harmonic phonons can't show.", "The sums over the modes don't count as values, since they need every mode to be real. With every imaginary mode, which is 4.2% of all, taken as a real one of the same size, the sums over the zone give a mean frequency of 124 cm⁻¹, a zero-point energy of 23.1 meV per atom, and at 298 K an entropy of 42.2 and a heat capacity of 24.1 J/(K·mol of atoms). The lowest gap in the spectrum runs from 135 to 151 cm⁻¹.", "The remaining notes are on the crystal's structure and ground state.", "The crystal lies 9 meV per atom above another structure of this formula, one built by analogy with a form of CaPt₂Ge₂, in space group P2_1/c."]}, "run_times": {"this_property": ["Our DFT code, r²SCAN single point (10 atoms, 512 k-points): 31 s on 4 vCPUs (AMD EPYC).", "Our DFT code, r²SCAN single point, 40 runs: from 24 s (10 atoms, 512 k-points) to 2.8 min (40 atoms, 128 k-points) on 16 vCPUs (AMD EPYC), summing to 53 min.", "phonopy, phonon spectrum and thermal properties from given force constants (10 atoms): 1 s on 4 vCPUs (Intel Xeon).", "phonopy, phonon density of states from given force constants (10 atoms): 1 s on 4 vCPUs (Intel Xeon).", "phonopy, phonon dispersion from given force constants (10 atoms): 1 s on 4 vCPUs (Intel Xeon).", "Together these used 14 vCPU-hours."]}}